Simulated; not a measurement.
{"property": "hyperfine couplings of a paramagnetic defect, as ESR and ENDOR would see them", "host": "zinc-blende GaAs", "formula": "GaAs", "defect": "As on a site of Ga next to Cu on a site of Ga", "symbol": "As_Ga–Cu_Ga", "charge": 1, "spin_S": "1/2", "method": "HSE06 in the plane-wave PAW program VASP 6.6.1 (a patched build), in a supercell at a fixed spin. The starting structure and the spin came from an earlier search over sites, shapes and spins, in r²SCAN and HSE06 in our DFT code.", "no_result": "Its calculation didn't finish. So it has no couplings here, which says nothing of the real defect's.", "run_times": ["an HSE06 relaxation and hyperfine couplings in VASP, with no result as it passed its time limit: 60,004 s on 32 vCPUs (AMD EPYC)."]}